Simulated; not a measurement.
{"formula": "YMg4In2", "space_group": "P4_2/mnm", "property": "relaxed structure and formation energy", "method": {"name": "r²SCAN", "program": "dft", "known_error": "On alloys and other crystals with few anions or none in our tests, it missed measured formation enthalpies by 0.05 eV per atom and volumes by 1.5% on average. Its competing phases and elements may have used any of our builds. Put on one zero, their energies agreed within 0.13 meV per atom in nine of ten, but about one magnetic run in fifty ended in another state."}, "notes": ["A learned potential took the relaxation's first steps, and DFT finished it. No distortion of lower symmetry was looked for, except any that an order of spins or orbitals brings, so the crystal may be unstable against one.", "The hull is built from a list of measured and predicted phases of these elements, in the same method. Most of those were relaxed by a learned potential and then loosely by DFT, which in a few left the potential's cell as it was.", "In our tests the cohesive energies of 22 transition metals missed by 0.4 eV per atom on average, and a compound carries its elements' errors in proportion.", "The states at the Fermi level are averaged over about 0.1 eV.", "The formation energy is relative to hcp Y (ferromagnetic in r²SCAN, unlike the real metal; the moments lower that metal by about 40 meV per Y atom), hcp Mg and tetragonal In.", "Our list of phases has no other structure of this formula, so none was compared."], "caution": "Some of these results are doubtful; see the notes after them.", "values": {"formation_energy_eV_per_atom": -0.236, "energy_above_hull_meV_per_atom": 59, "cohesive_energy_eV_per_atom": 2.49, "band_gap_eV": 0.0, "states_at_fermi_level_per_eV_per_atom": 0.47, "unenhanced_sommerfeld_coefficient_mJ_per_K2_per_mol_of_atoms": 1.11, "density_g_per_cm3": 4.1, "volume_Å3_per_atom": 24.06, "magnetic_order": "none", "dimensions_of_bonding": 3, "is_polar": false, "nearest_neighbours_Å": {"Mg–In": 2.87, "Y–In": 3.36}, "neighbours": {"Y": "6 In (4 at 3.36 and 2 at 3.60 Å) and 12 Mg (4 at 3.63 and 8 at 3.87 Å)", "Mg": "3 In (1 at 2.87 and 2 at 2.89 Å), 6 Mg (1 at 2.97, 1 at 3.11 and 4 at 3.20 Å) and 3 Y (1 at 3.63 and 2 at 3.87 Å)", "In": "6 Mg (2 at 2.87 and 4 at 2.89 Å) and 3 Y (2 at 3.36 and 1 at 3.60 Å)"}, "lowest_mixture_of_other_formulas": [{"formula": "YMgIn2", "space_group": "P4/mmm", "share_of_atoms": 0.571, "formation_energy_eV_per_atom": -0.517, "structure_is_from": "Alexandria"}, {"formula": "Mg", "share_of_atoms": 0.429}], "energy_above_that_mixture_meV_per_atom": 59}, "structure": {"cell": {"a": 8.52, "c": 4.639}, "sites": [["Y", "2a", 0, 0, 0], ["Mg", "8i", 0.1514, 0.602, 0], ["In", "4f", 0.2987, 0.2987, 0]], "relaxed_in": "r²SCAN", "before_relaxation": {"source": "a guess, made by putting other elements into a known structure and scaling its cell", "space_group": "P4_2/mnm", "cell": {"a": 8.593, "c": 4.639}, "sites": [["Y", "2a", 0, 0, 0], ["Mg", "8i", 0.1559, 0.5964, 0], ["In", "4f", 0.2932, 0.2932, 0]]}}, "notes_on_the_results": {"notes": ["In a separate calculation of its elastic constants at 0 K, a strain lowered the structure's energy, so it came out mechanically unstable. These values are for it undistorted.", "No lower state came from starting with parallel or opposed spins."]}, "run_times": {"relaxation_and_ground_state": ["The learned potential PET-MAD, first guess at the structure, which DFT may not use (14 atoms): 14 s on 4 vCPUs (AMD EPYC).", "r²SCAN single point, 8 runs (14 atoms): from 9 s (90 k-points, light settings) to 26 s (252 k-points) on 4 vCPUs (AMD EPYC), summing to 2.2 min.", "r²SCAN single point, 2 runs (28 atoms, spin-polarised, light settings): 15 s (54 k-points) and 22 s (64 k-points) on 16 vCPUs (AMD EPYC).", "r²SCAN relaxation, 2 runs (14 atoms, 5 steps): 9 s (128 k-points) and 10 s (252 k-points) on 16 vCPUs (AMD EPYC).", "r²SCAN single point with band energies (14 atoms, 160 k-points, bands at 98 k-points): 13 s on 16 vCPUs (AMD EPYC).", "Together these used 28 vCPU-minutes."]}}